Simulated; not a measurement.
{"formula": "YMn2PaO8", "space_group": "C2", "property": "Bader charges", "method": {"name": "r²SCAN+U (U = 1.7 eV on Mn), with Bader's analysis of the density", "program": "our DFT code", "known_error": "In our tests on over 100 crystals, our DFT code's and VASP's mean charges of an element differed by 0.01 e in the median, and by about 0.3 e at most, in perchlorates, where our DFT code's match a calculation with all the electrons."}, "notes": ["A Bader charge is not an oxidation state: in a salt it's usually smaller, and in an alloy it also counts how the atoms share the space.", "Our own script averages the atoms' charges, and gives any maximum of the density on a bond between two like atoms of a non-metal or metalloid to those atoms.", "The values leave out spin–orbit coupling.", "The remaining notes are on the crystal's structure and ground state.", "Few compounds of Pa have been made, so a missing competing phase is likelier than usual.", "In our tests on oxides, the gap in r²SCAN with a U missed measured ones by 0.5 eV on average, and was about as often too wide as too narrow.", "r²SCAN+U can choose the wrong magnetic order, or give one to a crystal that really has none."], "caution": "The crystal's structure or ground state is in some doubt; see the notes after the results.", "values": {"mean_charges_e": {"Y": 2.27, "Mn": 2.01, "Pa": 3.0, "O": -1.16}, "mean_basin_volumes_Å3": {"Y": 11.9, "Mn": 6.9, "Pa": 15.1, "O": 11.9}}, "structure": {"cell": {"a": 6.54, "b": 10.699, "c": 4.849, "beta": 126.61}, "sites": [["Y", "2a", 0, 0, 0], ["Mn", "2a", 0, 0.5551, 0], ["Mn", "2b", 0, 0.7074, 0.5], ["Pa", "2b", 0, 0.2841, 0.5], ["O", "4c", 0.1425, 0.4296, 0.8984], ["O", "4c", 0.155, 0.8327, 0.413], ["O", "4c", 0.2276, 0.5967, 0.4744], ["O", "4c", 0.2318, 0.6705, 0.9787]], "relaxed_in": "r²SCAN+U (U = 1.7 eV on Mn)", "starting_structure": "a calculated one from the Alexandria database"}, "ground_state": {"method": "r²SCAN+U", "program": "our DFT code", "energy_above_hull_meV_per_atom": 92, "magnetic_order": "ferromagnetic"}, "notes_on_the_results": {"notes": ["The remaining notes are on the crystal's structure and ground state.", "The crystal's relaxation moved far from the starting structure.", "The crystal's relaxation began in space group I-4 with 12 atoms in the primitive cell, and didn't keep that symmetry.", "The gap depends on the magnetic order: on the k-points of the final runs in r²SCAN+U, an order with opposed spins at +1.6 meV per Mn has a gap about 0.4 eV wider than the given order's."]}, "run_times": {"this_property": ["Our DFT code, r²SCAN+U single point with Bader charges (12 atoms, 384 k-points, spin-polarised): 57 s on 16 vCPUs (Intel Xeon)."]}}